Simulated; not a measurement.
{"material": "amorphous Ge₁₄Sb₁₁Te₇₅", "family": "selector and phase-change alloys", "design": {"base": "Te", "second": "Sb", "second_percent": 11, "third": "Ge", "third_percent": 14, "fourth": null, "fourth_percent": 0}, "nominal_atomic_percent": {"Ge": 14.0, "Sb": 11.0, "Te": 75.0}, "method": "One cell of this glass, which learned potentials quenched from the melt and DFT then relaxed. One cell's values scatter about the glass's. The melts were cooled under a load, which was chosen to bring six trial glasses near their measured densities. So fast a quench leaves more disorder than a real glass has, and the composition may really crystallise or unmix. VASP then calculated the cells in r²SCAN+rVV10 at one k-point, without spin. A cell counts as relaxed if no force is over 0.15 eV/Å. A learned potential proposes how the ions follow a strain or a field, and directions in which it slides are pinned. That can leave one cell's modulus a fifth too high. The moduli are Voigt's averages, an upper bound. Neighbours are counted within 0.4 Å of the sum of their covalent radii but not across four-membered rings, and their means are over the atoms. The mean bond length averages each kind of bond's median. The formation energy is from the elements' crystals and molecules, whose runs had their own cutoff and k-meshes, with no correction. The electrons' responses are plain r²SCAN's. The spectrum is of independent electrons on a finer mesh, with the empty bands raised by HSE06's shift. Tauc's line is fitted where α is 100,000 to 400,000 per cm. The index is at 1550 nm, from that spectrum alone. The index leaves out the defects' absorption, below the Tauc gap or under 0.25 eV in r²SCAN. A nearly gapless cell's index can be a fifth from the others'.", "check_against_measurements": {"summary": "Against measurements on chalcogenide films and glasses, this method's mean error, and its root-mean-square error in a change, were: density 3% low and 4% (32 cases, and 1 with no value); Young's modulus 14% low and 20% (32 cases); index 7% high and 11% (18 cases); dielectric constant κ 4% high and 24% (8 cases, and 2 with no value); Tauc gap 22% low and 29% (27 cases). Over amorphous materials of all sorts, they were 1% high and 2% for 50 bond lengths, and 1% high and 13% for 53 coordination numbers. Between like materials the Tauc gap did no better than predicting no change. There were too few cases to judge dielectric constant κ. No formation energy or thermal conductivity was compared.", "properties": {"density": {"bar": "met", "least_change_taken_as_resolved": "10%"}, "Young's modulus": {"bar": "missed, with an error in a change of 20%, against a bar of 13% and 44% for predicting no change", "least_change_taken_as_resolved": "22%"}, "refractive index": {"bar": "missed, with an error in a change of 11%, against a bar of 3.5% and 22% for predicting no change", "least_change_taken_as_resolved": "13%"}, "mean bond length": {"bar": "missed, with an error in a change of 2.7% among films, against a bar of 2% and 22% for predicting no change", "least_change_taken_as_resolved": "4%"}, "mean coordination number": {"bar": "missed, with an error in a change of 13% (15% among films), against a bar of 10% and 69% for predicting no change", "least_change_taken_as_resolved": "17%"}}, "failed": {"Tauc gap, between like materials": "an error in a change of 29%, against a bar of 9% and 24% for predicting no change"}}, "atoms_in_the_cell": {"Ge": 14, "Sb": 10, "Te": 74}, "density_g_per_cm3": 5.64, "youngs_modulus_gpa": 20.73, "mean_coordination": 2.551, "mean_bond_length_angstrom": 2.787, "formation_energy_ev_per_atom": 0.063, "static_dielectric_constant": 40.714, "refractive_index": 4.94, "tauc_gap_ev": 0.574, "bulk_modulus_gpa": 17.548, "shear_modulus_gpa": 7.954, "electronic_dielectric_constant": 19.071, "hse06_gap_between_levels_at_gamma_ev": 0.725, "failures": [], "structure_from_the_learned_potential": {"cubic_cell_side_angstrom": 14.899, "positions_angstrom": {"Ge": [[2.445, 7.157, 14.247], [10.354, 13.728, 8.998], [0.179, 7.544, 5.233], [11.638, 6.644, 10.559], [11.987, 5.002, 13.569], [3.799, 9.566, 6.794], [9.875, 11.383, 0.439], [10.345, 8.525, 13.534], [13.966, 10.623, 14.151], [9.349, 4.92, 8.141], [5.537, 9.353, 9.814], [6.231, 3.586, 5.986], [3.346, 8.686, 3.253], [13.029, 1.215, 5.224]], "Sb": [[12.889, 12.127, 7.306], [2.579, 13.433, 11.526], [6.871, 10.32, 3.984], [6.941, 2.638, 1.865], [5.779, 1.015, 13.234], [2.067, 13.966, 4.742], [8.084, 1.785, 9.201], [12.395, 13.869, 13.802], [5.979, 5.39, 13.753], [5.462, 9.805, 14.658]], "Te": [[5.318, 1.18, 6.603], [4.02, 2.594, 9.836], [4.703, 3.123, 0.128], [6.95, 3.154, 11.685], [8.522, 1.788, 13.98], [2.368, 3.527, 12.252], [12.747, 14.643, 9.356], [4.685, 6.989, 0.971], [10.453, 3.182, 9.718], [7.412, 11.453, 6.641], [8.854, 9.559, 11.526], [3.181, 8.354, 9.024], [12.407, 6.627, 0.709], [6.431, 8.277, 12.111], [7.525, 8.887, 8.038], [10.586, 11.163, 8.65], [3.872, 5.973, 11.893], [2.839, 9.812, 13.161], [13.893, 4.676, 4.286], [8.625, 5.0, 1.128], [11.476, 4.758, 2.6], [12.448, 9.1, 11.063], [4.698, 11.983, 7.459], [14.101, 1.8, 2.917], [2.149, 3.679, 6.298], [6.834, 14.836, 4.693], [12.3, 10.697, 1.353], [9.387, 0.096, 6.919], [0.787, 4.713, 8.523], [5.074, 0.082, 2.41], [8.486, 13.096, 1.881], [8.485, 9.201, 0.675], [1.436, 10.913, 0.489], [8.63, 14.451, 10.785], [0.934, 8.155, 1.612], [9.903, 7.723, 4.49], [7.167, 5.967, 9.242], [5.597, 11.853, 10.752], [12.076, 2.628, 14.655], [5.255, 4.194, 3.652], [4.535, 11.124, 2.429], [11.106, 6.83, 7.986], [1.006, 0.527, 14.565], [4.977, 5.22, 7.605], [0.84, 0.795, 11.764], [14.114, 8.179, 13.158], [1.379, 5.195, 2.197], [4.739, 14.822, 10.289], [6.252, 12.433, 13.477], [11.219, 14.274, 4.753], [10.178, 12.316, 12.935], [1.823, 1.511, 8.421], [14.88, 14.786, 6.526], [9.975, 0.494, 1.282], [1.835, 12.819, 8.58], [14.897, 10.777, 8.807], [14.033, 12.268, 12.105], [2.399, 1.207, 2.99], [0.682, 4.771, 14.298], [7.687, 6.581, 3.308], [1.745, 9.958, 5.224], [12.704, 9.755, 5.597], [9.751, 6.037, 12.451], [12.38, 3.429, 6.391], [3.463, 13.946, 14.371], [8.847, 3.752, 5.859], [13.511, 5.006, 11.416], [12.059, 1.215, 12.134], [0.232, 12.274, 3.415], [0.242, 7.379, 7.967], [13.244, 14.043, 2.33], [10.42, 10.544, 4.25], [5.473, 8.172, 5.199], [2.482, 6.212, 4.859]]}}, "structure_relaxed_by_dft": {"cubic_cell_side_angstrom": 15.093, "positions_angstrom": {"Ge": [[2.499, 7.33, 14.612], [10.58, 14.228, 9.007], [0.084, 7.798, 5.296], [12.026, 6.576, 10.614], [12.024, 5.07, 13.766], [3.81, 9.628, 7.001], [10.209, 11.483, 0.47], [10.699, 8.841, 13.423], [14.316, 10.885, 14.171], [9.411, 5.157, 8.307], [5.667, 9.378, 10.084], [6.175, 3.576, 6.192], [3.296, 8.965, 3.418], [13.214, 1.083, 5.029]], "Sb": [[13.167, 12.258, 7.66], [2.692, 13.509, 11.639], [6.93, 10.198, 4.042], [6.763, 2.684, 2.022], [5.132, 1.426, 13.371], [2.061, 14.005, 4.755], [8.11, 2.125, 9.623], [12.505, 14.382, 13.987], [5.901, 5.546, 14.188], [5.786, 10.042, 14.749]], "Te": [[5.67, 1.072, 6.897], [4.347, 2.635, 9.701], [4.482, 3.452, 0.428], [7.216, 3.354, 12.06], [7.956, 1.363, 14.223], [2.386, 3.503, 12.213], [13.009, 15.003, 9.486], [4.806, 7.326, 1.084], [10.637, 3.371, 9.756], [7.526, 11.443, 6.584], [9.028, 9.809, 11.539], [3.286, 8.488, 9.316], [12.57, 6.626, 0.716], [6.74, 8.417, 12.382], [7.425, 8.704, 8.183], [10.702, 11.634, 8.889], [3.939, 6.132, 12.2], [3.098, 9.802, 13.364], [14.025, 4.633, 4.289], [8.632, 5.055, 1.266], [11.662, 4.9, 2.675], [12.769, 9.13, 11.059], [4.886, 12.044, 7.424], [14.318, 1.558, 2.712], [2.3, 3.722, 6.345], [7.13, 0.192, 4.752], [12.682, 10.725, 1.229], [9.781, 0.308, 6.772], [0.484, 4.698, 8.272], [5.165, 0.051, 2.57], [8.717, 12.803, 2.18], [8.892, 9.245, 0.501], [1.63, 11.274, 0.232], [8.734, 14.749, 10.752], [0.921, 8.547, 1.548], [9.531, 7.515, 5.041], [7.113, 6.041, 9.443], [5.826, 11.982, 10.537], [11.383, 2.731, 14.654], [5.1, 4.103, 3.903], [4.765, 11.349, 2.722], [11.112, 7.103, 8.144], [1.542, 0.498, 14.955], [4.777, 5.159, 7.792], [1.024, 0.727, 12.133], [14.494, 8.411, 13.173], [1.119, 5.671, 2.157], [4.858, 15.052, 10.561], [6.513, 12.472, 13.299], [11.432, 14.242, 4.831], [10.335, 12.698, 13.279], [2.142, 1.531, 8.233], [0.059, 15.059, 6.468], [9.427, 0.268, 1.536], [1.909, 12.961, 8.786], [0.053, 10.92, 9.279], [14.089, 12.717, 12.284], [2.492, 1.055, 2.952], [0.464, 3.99, 14.181], [7.686, 6.966, 3.061], [1.701, 10.112, 5.514], [12.844, 9.711, 6.11], [10.025, 6.306, 12.511], [12.309, 3.261, 6.076], [3.927, 14.01, 14.504], [8.697, 4.21, 5.953], [13.986, 5.039, 11.97], [12.102, 1.398, 12.168], [0.354, 12.293, 3.304], [0.356, 7.422, 8.002], [13.489, 13.954, 2.204], [10.756, 10.033, 4.333], [5.312, 8.171, 5.356], [2.36, 6.364, 4.587]]}}, "run_times": ["melt and quench on a learned NEP in LAMMPS, and an anneal on PET-MAD-S 1.6, 6 runs (97 to 102 atoms): 942 to 1,255 s each on 4 vCPUs (AMD EPYC).", "r²SCAN+rVV10 relaxation in VASP, 6 runs (97 to 102 atoms): 787 to 1,728 s each on 16 vCPUs (AMD EPYC, Intel Xeon).", "r²SCAN response to a field in VASP, with no result, 2 runs: 114 to 146 s each on 16 vCPUs (AMD EPYC).", "r²SCAN+rVV10 elastic constants in VASP, 6 runs (97 to 102 atoms): 1,024 to 1,544 s each on 16 vCPUs (AMD EPYC, Intel Xeon).", "HSE06 levels in VASP, 4 runs (97 to 102 atoms): 205 to 317 s each on 16 vCPUs (AMD EPYC, Intel Xeon).", "r²SCAN optical spectrum in VASP, 4 runs (97 to 102 atoms): 697 to 1,014 s each on 16 vCPUs (AMD EPYC).", "r²SCAN response to a field in VASP, 2 runs (98 to 102 atoms): 1,754 to 4,605 s each on 16 vCPUs (AMD EPYC, Intel Xeon).", "r²SCAN+rVV10 force constants in VASP, 2 runs (98 to 102 atoms): 710 to 1,046 s each on 16 vCPUs (AMD EPYC, Intel Xeon)."]}